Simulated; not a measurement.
{"series": "Sb on P's site in different crystals", "what_changes": "the host, in order of its band gap", "about": "These values are gathered from the members' own records, and the series may have further members that aren't given here. A pair of members is compared in the methods that have both. The methods disagree on it if two put it in opposite orders, each by more than any stated margin, and it's otherwise too close to tell if one is within that margin. Signs are counted likewise. A percentage is null where the mean size is within the margin. Agreement between methods doesn't show that they're right.", "quantities": [{"quantity": "the donor level, at which it stops being positive, in eV below the conduction-band bottom", "methods_and_checks": ["Each member is one guest atom in a supercell at one k-point, corrected for the cell's size, and usually by a larger cell in r²SCAN, which in narrow gaps has four. With VASP its structures were searched for in PBEsol and relaxed in r²SCAN, with rVV10 where that is named. The hybrids HSE06 and DD-RSH-CAM, in our DFT code, start mainly from those and from each other's, and r²SCAN's levels are set against HSE06's band edges, so the three aren't independent. Spin–orbit coupling is left out. Where an element has several sites, members may be on different ones. A value that isn't settled is left out, and the members' own records have further doubts. On 104 measured levels r²SCAN was 14% of the gap off on average, which passed our mark. It missed on 3d metals on a site and in Ge. On 105 measured levels HSE06 was 13% of the gap off on average, which passed our mark. It missed on 3d metals on a site, on interstitials and in Ge. On 98 measured levels DD-RSH-CAM was 16% of the gap off on average, which passed our mark. It missed on 3d metals on a site, on interstitials, in Ge, on single acceptors, on interstitial hydrogen and on 3d metals. The tests of the method as it's run here weren't blind: the calculation, and our rules for which values count, were refined after results on those cases had been seen, though nothing was fitted to them. In earlier blind tests against measurement, all three passed our mark on hydrogen and missed it on single donors, and r²SCAN passed it on 3d metals and missed it on single acceptors. A level in the gap is never negative, so the tally of signs says nothing here."], "members": [{"member": "In4AsP3 (P-43m)", "note": "None was found in each method."}, {"member": "InP (F-43m)", "note": "None was found in each method."}, {"member": "BP (F-43m)", "note": "None was found in each method."}, {"member": "GaP (F-43m)", "note": "None was found in r²SCAN and HSE06. None is counted, though there may be one, in DD-RSH-CAM."}, {"member": "Ga3AlP4 (P-43m)", "note": "None was found in each method."}, {"member": "InAlP2 (P-4m2)", "note": "It has no larger supercell.", "r²SCAN": 2.15, "HSE06": 2.26, "DD-RSH-CAM": 2.26}, {"member": "AlP (F-43m)", "note": "It has no larger supercell.", "r²SCAN": 1.95, "HSE06": 2.13, "DD-RSH-CAM": 2.2}, {"member": "GaAl3P4 (P-43m)", "note": "None was found in each method."}, {"member": "InAl3P4 (P-43m)", "r²SCAN": 2.21, "HSE06": 2.34, "DD-RSH-CAM": 2.37}], "agreement": {"margin": 0.05, "all methods": {"on_each_member's_sign": {"agree": 3, "disagree": 0}, "on_each_pair's_order": {"agree": 3, "disagree": 0}}, "HSE06 against r²SCAN": {"on_each_member's_sign": {"agree": 3, "disagree": 0}, "on_each_pair's_order": {"agree": 3, "disagree": 0}, "mean_difference": 0.14, "mean_absolute_difference_as_percent_of_the_mean_size": 6.7, "mean_absolute_difference_in_changes_between_members_as_percent_of_their_mean_size": 26.9}, "DD-RSH-CAM against r²SCAN": {"on_each_member's_sign": {"agree": 3, "disagree": 0}, "on_each_pair's_order": {"agree": 3, "disagree": 0}, "mean_difference": 0.173, "mean_absolute_difference_as_percent_of_the_mean_size": 8.2, "mean_absolute_difference_in_changes_between_members_as_percent_of_their_mean_size": 53.8}}}, {"quantity": "formation energy from the elements at 0 K, with the Fermi level in mid-gap, in eV", "methods_and_checks": ["The guest comes from its element at 0 K, and any atom that it replaces returns to its own, so no compound limits their chemical potentials. The Fermi level is in the middle of HSE06's gap, and each method has its own lowest charge there. The elements have r²SCAN's structures and magnetic orders in each method, but for weak moments and moves worth under 0.05 eV, and any change that r²SCAN found in a larger supercell is added in each. Unless it's noted otherwise, the r²SCAN and rev-vdW-DF2 values are VASP's, shifted by our DFT code's difference from it on single points in r²SCAN. The HSE06 value comes from the same code and supercells as its levels, with no dispersion forces. The rev-vdW-DF2 value comes from single points in VASP on r²SCAN's structures and spins, at each charge within 0.5 eV of the lowest in r²SCAN. HSE06's and rev-vdW-DF2's formation energies haven't been checked against measurements."], "members": [{"member": "In4AsP3 (P-43m)", "r²SCAN+rVV10": 0.57, "HSE06": 0.57, "rev-vdW-DF2": 0.68}, {"member": "InP (F-43m)", "r²SCAN+rVV10": 0.67, "HSE06": 0.67, "rev-vdW-DF2": 0.77}, {"member": "BP (F-43m)", "r²SCAN": 2.69, "HSE06": 2.57, "rev-vdW-DF2": 2.71}, {"member": "GaP (F-43m)", "r²SCAN": 1.17, "HSE06": 1.17, "rev-vdW-DF2": 1.23}, {"member": "Ga3AlP4 (P-43m)", "r²SCAN": 1.21, "HSE06": 1.2, "rev-vdW-DF2": 1.27}, {"member": "InAlP2 (P-4m2)", "note": "It has no larger supercell.", "r²SCAN": 1.07, "HSE06": 1.0, "rev-vdW-DF2": 1.12}, {"member": "AlP (F-43m)", "note": "It has no larger supercell.", "r²SCAN": 1.6, "HSE06": 1.51, "rev-vdW-DF2": 1.64}, {"member": "GaAl3P4 (P-43m)", "r²SCAN": 1.4, "HSE06": 1.34, "rev-vdW-DF2": 1.44}, {"member": "InAl3P4 (P-43m)", "r²SCAN": 1.26, "HSE06": 1.19, "rev-vdW-DF2": 1.31}], "agreement": {"margin": 0.1, "all methods": {"on_each_member's_sign": {"agree": 9, "disagree": 0}, "on_each_pair's_order": {"agree": 31, "disagree": 0, "too_close_to_tell": 5}}, "rev-vdW-DF2 against HSE06": {"on_each_member's_sign": {"agree": 9, "disagree": 0}, "on_each_pair's_order": {"agree": 32, "disagree": 0, "too_close_to_tell": 4}, "mean_difference": 0.106, "mean_absolute_difference_as_percent_of_the_mean_size": 8.5, "mean_absolute_difference_in_changes_between_members_as_percent_of_their_mean_size": 5.0}, "r²SCAN against HSE06": {"on_each_member's_sign": {"agree": 7, "disagree": 0}, "on_each_pair's_order": {"agree": 17, "disagree": 0, "too_close_to_tell": 4}, "mean_difference": 0.06, "mean_absolute_difference_as_percent_of_the_mean_size": 4.2, "mean_absolute_difference_in_changes_between_members_as_percent_of_their_mean_size": 9.6}, "r²SCAN+rVV10 against HSE06": {"on_each_member's_sign": {"agree": 2, "disagree": 0}, "on_each_pair's_order": {"agree": 0, "disagree": 0, "too_close_to_tell": 1}, "mean_difference": 0.0, "mean_absolute_difference_as_percent_of_the_mean_size": 0.0, "mean_absolute_difference_in_changes_between_members_as_percent_of_their_mean_size": 0.0}}}]}